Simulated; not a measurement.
{"formula": "Na3LiZr2S6", "space_group": "C2/m", "property": "refractive index and optical absorption", "method": {"name": "r²SCAN by independent particles, moved to HSE06's gap, without excitons, local fields, phonons or spin–orbit coupling", "program": "dft", "known_error": "In our tests on 54 crystals with direct gaps over 1.2 eV, it missed the refractive index measured below the gap by 3% on average, while Abbe numbers were about a quarter too high, and absorption near the edge was often only half the measured."}, "notes": ["The onsets share the error of HSE06's gap. In our tests on 150 semiconductors to which it gave 1 to 4 eV, HSE06 missed the measured gap by 0.3 eV on average, and was up to about 1 eV too narrow in ionic ones.", "Coordinates of k are in the reciprocal axes of the conventional cell.", "The remaining notes are on the crystal's structure and ground state.", "The gap in r²SCAN is typically 20 to 30% too narrow, by our tests."], "structure": {"cell": {"a": 6.552, "b": 11.348, "c": 6.906, "beta": 108.48}, "sites": [["Na", "2a", 0, 0, 0], ["Na", "4g", 0, 0.3388, 0], ["Li", "2d", 0, 0.5, 0.5], ["Zr", "4h", 0, 0.1676, 0.5], ["S", "4i", 0.2254, 0, 0.7195], ["S", "8j", 0.2478, 0.3259, 0.72]], "relaxed_in": "r²SCAN", "starting_structure": "a calculated one from the Alexandria database"}, "values": {"refractive_index_at_long_wavelengths": 2.43, "electronic_permittivity": 5.92, "refractive_index_at_589_nm": 2.65, "refractive_index_at_589_nm_by_polarisation": {"perpendicular to the ab plane": 2.48, "along b": 2.72, "along a": 2.73}, "birefringence_at_long_wavelengths": 0.171, "birefringence_at_589_nm": 0.257, "abbe_number": null, "onset_of_direct_absorption_at_1_per_μm_eV": 3.09, "onset_above_band_gap_eV": 0.55, "onset_of_direct_absorption_at_10_per_μm_eV": 3.21, "direct_absorption_at_589_nm_per_μm": 0, "efficiency_of_an_ideal_solar_cell_0.5_μm_thick_by_direct_absorption_percent": 3.3}, "ground_state": {"method": "r²SCAN", "program": "dft", "energy_above_hull_meV_per_atom": 0, "magnetic_order": "none"}, "notes_on_the_results": {"notes": ["Every transition is moved up by 0.55 eV, which makes the least direct gap 2.71 eV, as in HSE06. The band gap in HSE06 is 2.55 eV, and without phonons nothing is absorbed between the two.", "The transition across r²SCAN's least direct gap, at the zone-boundary point k = (0, 1, 0), is forbidden or nearly so: its Kane energy 2|p|²/m is under 0.01 eV. The first transition at that point whose mean Kane energy is 1 eV or more lies 0.45 eV higher.", "Direct absorption that is under 1 per μm, but can still matter in a thick piece, begins at the least direct gap of 2.71 eV.", "The polarisations' onsets lie close together: their spread, from where one reaches 1 per μm to where all do, is 0.02 eV.", "Up to 10 eV, the mean ε₂, smoothed by 0.1 eV, has peaks of 7.7 at 3.4 eV, 9.1 at 3.9 eV, 8.5 at 6.2 eV and 5.4 at 8.8 eV.", "The mean index rises by 0.2182 from 656 to 486 nm, for an Abbe number of 7.5, which doesn't count, since the crystal absorbs at or near those wavelengths.", "Sunlight (AM1.5G) offers 5.6 mA/cm² above the band gap of 2.55 eV, of which a film 500 nm thick on a mirror, with no reflection at its front, absorbs 1.6 by direct transitions. With only the radiative loss of a perfect absorber with that gap, a film's efficiency would be 3.3%."]}, "run_times": {"this_property": ["HSE06 single point with band energies (12 atoms, 36 k-points, bands at 3 k-points): 13 s on 16 vCPUs (Intel Xeon).", "r²SCAN single point with independent-particle optics (12 atoms, 80 k-points, 103 bands, k·p interpolation between the k-points): 70 s on 4 vCPUs (Intel Xeon).", "r²SCAN single point with independent-particle optics (12 atoms, 80 k-points, 1 k-point for the optics, 30 empty bands): 20 s on 4 vCPUs (Intel Xeon).", "Together these used 9.5 vCPU-minutes."]}}